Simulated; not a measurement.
{"formula": "FeZn5", "space_group": "Cmmm", "property": "plasma frequency and Fermi velocity", "method": {"name": "r²SCAN", "program": "The DFT code and BoltzTraP2 26.3.1", "known_error": "In our tests on 28 metals, its plasma frequencies missed the measured ones by 13% in the median and were mostly too high, most of all in the magnets Fe and FeSn, at 1.7 and 2.6 times the measured."}, "notes": ["BoltzTraP2 interpolated the bands from 567 irreducible k-points. The sums over the Fermi surface are at 300 K, without spin–orbit coupling. The plasma frequency is Drude's, unscreened. All electrons are taken to have one mean free path λ, which isn't calculated. Correlations that make electrons heavier are left out.", "These are the figures of the magnetic order that is given, and can change much with that order.", "The remaining notes are on the crystal's structure and ground state.", "r²SCAN puts the magnetic metals Cr, Fe and Co too low in energy beside many of their compounds, so one that has been made can seem unstable, most of all where that element is among its competing phases.", "r²SCAN can give a metal moments that are too large, or that the real one lacks, and can choose the wrong order."], "structure": {"cell": {"a": 3.78, "b": 11.241, "c": 3.781}, "sites": [["Fe", "2a", 0, 0, 0], ["Zn", "2c", 0.5, 0, 0.5], ["Zn", "4i", 0, 0.3337, 0], ["Zn", "4j", 0, 0.1629, 0.5]], "relaxed_in": "r²SCAN", "starting_structure": "a calculated one from the Alexandria database"}, "values": {"plasma_frequency_eV": 4.53, "rms_fermi_velocity_1e5_m_per_s": 6.43, "resistivity_times_mean_free_path_1e-16_ohm_m2": 17.7, "lowest_plasma_frequency_eV": 2.11, "highest_plasma_frequency_eV": 5.36, "resistivity_times_mean_free_path_along_best_axis_1e-16_ohm_m2": 13.2, "resistivity_times_mean_free_path_along_worst_axis_1e-16_ohm_m2": 55.9}, "ground_state": {"method": "r²SCAN", "program": "dft", "energy_above_hull_meV_per_atom": 14, "magnetic_order": "antiferromagnetic"}, "notes_on_the_results": {"notes": ["The plasma frequency is 5.36 eV along a, 5.32 along c and 2.11 along b, with a root mean square of 4.53. On their own k-mesh, these sums have 0.25 states per eV and atom at the Fermi level.", "The resistivity times λ is 13.2 × 10⁻¹⁶ Ω m² along c, 13.2 along a and 55.9 along b, with a harmonic mean of 17.7."]}, "run_times": {"this_property": ["r²SCAN single point with band energies, 5 runs (12 atoms, 616 k-points, spin-polarised): from 15 s (bands at 90 k-points) to 40 s (bands at 320 k-points) on 16 vCPUs (AMD EPYC), summing to 2.5 min.", "BoltzTraP2, band interpolation and Boltzmann transport, 3 runs (12 atoms, 12 bands): from 12 s (90 irreducible k-points) to 14 s (567 irreducible k-points) on 4 vCPUs (Intel Xeon), summing to 40 s.", "Together these used 43 vCPU-minutes."]}}